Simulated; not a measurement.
{"formula": "VGe2", "space_group": "P6_222", "property": "dilute substitutional solute", "of": {"solute": "P"}, "method": {"name": "r²SCAN supercell, relaxed in a fixed cell and corrected for its strain", "program": "dft", "known_error": "In pure non-magnetic metals, plain r²SCAN missed 22 measured heats of solution by 0.13 eV on average and up to 0.5, 32 changes of volume by 0.6 Å³ and up to 3.8, with transition metals' the worst, and 18 bindings with a vacancy by 0.07 eV and up to 0.2, and all three heats at saturation were 0.3 to 0.7 eV too high; no compound was checked; no magnet was checked in this functional."}, "notes": ["One atom of P took the place of one of Ge or V in a ferromagnetic supercell of 72 atoms that repeats every 9.6 Å, and the atoms were relaxed in the fixed cell. Each of two unlike sites was calculated."], "caution": "Some of these results are doubtful; see the notes after them.", "values": {"replaces": "Ge", "heat_of_solution_from_its_element_eV": -0.37, "chemical_potential_of_the_replaced_atom_for_that_heat_from_its_element_eV": 0.0, "heat_of_solution_at_saturation_eV": 0.96, "change_of_volume_Å3_per_solute_atom": -2.8}, "structure": {"cell": {"a": 4.775, "c": 6.582}, "sites": [["V", "3c", 0.5, 0, 0], ["Ge", "6i", 0.1662, 0.3324, 0]], "relaxed_in": "r²SCAN", "starting_structure": "a calculated one from the Materials Project"}, "ground_state": {"method": "r²SCAN", "program": "dft", "energy_above_hull_meV_per_atom": 95, "magnetic_order": "ferromagnetic"}, "notes_on_the_results": {"notes": ["Its heat of solution on Ge is −0.37 eV, counted from black P (space group Cmce; measured enthalpies usually start from red P or else from white P, which lies higher), so dissolving it gives off heat. By these energies the host lies above a mixture of other phases, and so can't grow in equilibrium. The conditions that those would set stand in for its growth, with a chemical potential, counted from the element at 0 K, of 0.00 eV for Ge. The heat would be 3.03 eV on V. At saturation the heat on Ge is 0.96 eV, with chemical potentials, counted from the elements at 0 K, of −1.33 eV for P and 0.00 eV for Ge, in equilibrium with elemental Ge, solid V₅Ge₃ from the Materials Project and solid V₁₂P₇ from the Materials Project. The higher the heat at saturation, the less dissolves. The host lies 95 meV per atom above its competing phases of other formulas, and is taken as level with them for the chemical potentials, which is a convention: setting them by the host and some of those phases could move a heat by many times that much.", "With the P on Ge, relaxing moves the nearest atoms: 5 Ge by under 0.01 Å on average; 5 V by 0.08 Å inwards on average. The P ends 0.03 Å off the site, and as nearest neighbours has 5 V at 2.50 to 2.72 Å and 5 Ge at 2.57 to 2.79 Å. By the cell's stress and the host's bulk modulus, each atom of P would shrink the crystal by 2.8 Å³, or 20% of a mean atom's volume. The P has next to no moment. It changes the crystal's net moment by +0.83 μB.", "With the P on V, a check fails. It changes the moments of atoms over 5.4 Å away by up to 0.5 μB, so the supercell has left the crystal's magnetic state. That bears only on a much dearer site's figure.", "No site between the atoms was calculated. Each cell was relaxed again after the P had been pushed 0.3 Å off its place, so that no symmetry could hold it. That lowered the cell's energy by 0.67 eV for the lone P on V, and the results above are for that form. A lower form may still have been missed. Zero-point motion and the entropy of vibrations are left out.", "The remaining notes are on the crystal's structure and ground state.", "Learned potentials relaxed some other structures of this formula and put them higher, and DFT didn't calculate them, so one may still be lower.", "DFT often gives a metal weak moments that the real one lacks, so this one's may not be real."]}, "run_times": {"this_property": ["Choice of a supercell: 3 s on 16 vCPUs (AMD EPYC).", "r²SCAN single point (9 atoms, 1,440 k-points, spin-polarised): 17 s on 16 vCPUs (AMD EPYC).", "r²SCAN single point, 2 runs (9 atoms, 1,440 k-points, spin-polarised): 36 to 78 s each on 4 vCPUs (Intel Xeon).", "r²SCAN single point, 2 runs (72 atoms, 180 k-points, spin-polarised): 11 to 16 min each on 16 vCPUs (AMD EPYC).", "r²SCAN single point (72 atoms, 180 k-points, spin-polarised): 8.4 min on 32 vCPUs (AMD EPYC).", "r²SCAN relaxation in a fixed cell, 7 runs (72 atoms, 18 k-points, spin-polarised): from 2.3 min (4 steps) to 8.2 min (8 steps) on 16 vCPUs (AMD EPYC), summing to 29 min.", "Together these used 20 vCPU-hours.", "Its runs, timed or not, include those on the perfect crystal, but not any shared ones behind its elements' energies and its competing phases."]}}